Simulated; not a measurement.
{"formula": "Rb2NaUI6", "space_group": "P2_1/c", "property": "orbital make-up of the electronic states", "method": {"name": "r²SCAN+U (U = 1 eV on uranium), with Löwdin's projections of the states", "program": "dft", "known_error": "We haven't tested it with a U on an f shell, and without a U another choice of orbitals often changes a share by 10 to 60% of itself, and typically moves a centre by 0.1 eV, or by 0.3 for an early metal's d and 0.7 for a metal's p."}, "notes": ["The DFT code projects the states on free atoms' orbitals, made orthogonal by Löwdin's method, and our own script averages over energy, so counts and shares are approximate.", "A shell's centre is the mean energy of the middle 80% of its filled states, over all its element's atoms, and its marks are the means around their 10% and 90% points. Its count includes its share of the bonds, so a formally empty shell has one too.", "Energies are from the valence-band top, and states are counted down to −12 eV, or −17 for Rb 4p, U 6d and I 5p. A shell may have gaps between its marks, so its centre is a mean and needn't be a level. Weight in a distant band can pull a mark far out, and the centre too.", "The U lowers the filled states of the shell that it acts on and raises the empty ones, so these figures depend on its size.", "In reality the 5f states of U are much changed by spin–orbit coupling and by correlation, which are left out, so their figures are only a rough guide.", "The shares of the highest filled and the lowest empty state are means over any states that are degenerate with them. Those within 0.3 eV can differ, since a flatter band nearby can outweigh that state.", "The rest of the states lies in shells that aren't named, such as most elements' outer s, or in no orbital, as between the atoms. Most metals' empty p shells aren't projected on, so their neighbours' counts and shares take in part of that weight.", "The d shell of U is wide enough to take in part of the neighbours' states, so its weight in the filled states can be too high.", "These states are calculated without spin–orbit coupling, which would split I 5p and Rb 4p.", "The remaining notes are on the crystal's structure and ground state.", "The ground state's moments on uranium are the spins alone, without the orbital moments that spin–orbit coupling brings. The real moments on uranium, and their order, may be quite different, or they may vanish.", "In our tests on UO₂, CeO₂ and CeF₃, the gap in r²SCAN+U was about 1 to 3 eV too narrow (against the measured gaps in Chen and Kaltsoyannis, J. Phys. Chem. C 126, 11426, 2022; Lukens et al., Chemical Science, 2023; and Itoh et al., Journal of Luminescence, 2009).", "With spin–orbit coupling a gap in r²SCAN+U is usually too narrow, so it needn't be nearer the real one than the gap without.", "r²SCAN+U can choose the wrong magnetic order, or give one to a crystal that really has none."], "caution": "The crystal's structure or ground state is in some doubt; see the notes after the results.", "values": {"filled_shells": {"Rb 4p": {"electrons_per_atom": 6.0, "centre_eV": -11.16, "lower_mark_eV": -11.2, "upper_mark_eV": -11.1}, "U 6d": {"electrons_per_atom": 1.8, "centre_eV": null, "lower_mark_eV": null, "upper_mark_eV": -2.3}, "U 5f": {"electrons_per_atom": 3.2, "centre_eV": -0.1, "lower_mark_eV": -1.4, "upper_mark_eV": 0.0}, "I 5p": {"electrons_per_atom": 5.5, "centre_eV": -2.36, "lower_mark_eV": -3.3, "upper_mark_eV": -1.7}}, "shares_within_0.3_eV_of_the_valence_band_top_percent": {"U 5f": 94, "I 5p": 6}, "shares_within_0.3_eV_of_the_conduction_band_bottom_percent": {"U 5f": 47, "U 6d": 38, "I 5p": 7, "the rest": 7}, "shares_of_the_highest_filled_state_percent": {"U 5f": 91, "I 5p": 9}, "shares_of_the_lowest_empty_state_percent": {"U 6d": 80, "I 5p": 10, "the rest": 11}, "other_spins_edge_below_the_valence_band_top_eV": 1.59, "other_spins_edge_above_the_conduction_band_bottom_eV": 0.59, "top_and_bottom_have_opposite_spins": false}, "structure": {"cell": {"a": 8.337, "b": 8.93, "c": 14.635, "beta": 124.04}, "sites": [["Rb", "4e", 0.2162, 0.0868, 0.7486], ["Na", "2a", 0, 0, 0], ["U", "2d", 0.5, 0, 0.5], ["I", "4e", 0.1394, 0.1897, 0.4491], ["I", "4e", 0.2663, 0.6987, 0.4499], ["I", "4e", 0.3548, 0.0209, 0.2506]], "relaxed_in": "r²SCAN+U (U = 1 eV on uranium)", "starting_structure": "a calculated one from the Alexandria database"}, "ground_state": {"method": "r²SCAN+U", "program": "dft", "energy_above_hull_meV_per_atom": 8, "magnetic_order": "ferromagnetic", "kind_of_order_is_decided_in_this_method": false}, "notes_on_the_results": {"notes": ["Part of U 6d lies far down, among the s bands, which pull its lower mark down to −12.5 eV, and can pull its centre too, which comes out at −3.93 eV, so neither is given as a value.", "The highest energy at which Rb 4p holds most of the states is −11.10 eV, and the next band begins 7.05 eV above that.", "The remaining notes are on the crystal's structure and ground state.", "The magnetic order is undecided, since the lowest states are too close to rank with confidence. The spins lie 8.3 Å or more apart and hardly couple, so they would be paramagnetic at all but the lowest temperatures.", "The electrons with a U may settle in several states, and this is the lowest that a search found in this cell.", "The ground state's band edges weren't searched for again with spin–orbit coupling, so its gap with that may be too wide."]}, "run_times": {"this_property": ["r²SCAN+U single point with density of states (20 atoms, 3×3×3 k-mesh, 245-point k-mesh for the density of states, spin-polarised): 6.6 min on 16 vCPUs (Intel Xeon)."]}}